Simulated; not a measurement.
{"formula": "MnO2", "space_group": "C2/m", "property": "refractive index and optical absorption", "method": {"name": "r²SCAN+U by independent particles, moved to HSE06's gap, without excitons, local fields, phonons or spin–orbit coupling", "program": "dft", "known_error": "We have no test on magnets, and in our tests on 54 other crystals with direct gaps over 1.2 eV, it missed the refractive index measured below the gap by 3% on average."}, "notes": ["In a magnet one shift for all transitions is crude, and those within an ion's own shell, which colour many such crystals, are missing.", "The onsets share the error of HSE06's gap. In our tests on 44 magnetic insulators of 3d metals, HSE06 missed the measured gap, mostly an edge of absorption, by 0.7 eV on average, and was usually too wide.", "Coordinates of k are in the reciprocal axes of the conventional cell.", "The remaining notes are on the crystal's structure and ground state.", "In our tests on oxides, the gap in r²SCAN with a U missed measured ones by 0.5 eV on average, and was about as often too wide as too narrow.", "r²SCAN+U can choose the wrong magnetic order, or give one to a crystal that really has none."], "structure": {"cell": {"a": 13.619, "b": 2.87, "c": 4.467, "beta": 92.57}, "sites": [["Mn", "2a", 0, 0, 0], ["Mn", "4i", 0.3412, 0, 0.4788], ["O", "4i", 0.0994, 0, 0.3104], ["O", "4i", 0.2281, 0, 0.7148], ["O", "4i", 0.4378, 0, 0.1873]], "relaxed_in": "r²SCAN+U (U = 1.7 eV on Mn)", "starting_structure": "a calculated one from the Materials Project"}, "values": {"refractive_index_at_long_wavelengths": 2.65, "electronic_permittivity": 7.02, "refractive_index_at_589_nm": 2.85, "refractive_index_at_589_nm_by_polarisation": {"nearly perpendicular to the ab plane": 2.7, "at 4° from a": 2.91, "along b": 2.95}, "birefringence_at_long_wavelengths": 0.24, "birefringence_at_589_nm": 0.252, "abbe_number": null, "onset_of_direct_absorption_at_1_per_μm_eV": 2.75, "onset_above_band_gap_eV": 0.41, "onset_of_direct_absorption_at_10_per_μm_eV": 3.29, "direct_absorption_at_589_nm_per_μm": 0, "efficiency_of_an_ideal_solar_cell_0.5_μm_thick_by_direct_absorption_percent": 7.2}, "measured": ["Measured on MnO2 (phase not stated): refractive index 2.25 (at 589 nm).", "Measured on MnO2 (pyrolusite, P42/mnm): refractive index 2.4 (at 589 nm).", "Measured on MnO2 (phase not stated): refractive index 2.4."], "ground_state": {"method": "r²SCAN+U", "program": "dft", "energy_above_hull_meV_per_atom": 0, "magnetic_order": "ferrimagnetic"}, "notes_on_the_results": {"notes": ["Every transition is moved up by 1.17 eV, which makes the least direct gap 2.58 eV, as in HSE06. The band gap in HSE06 is 2.34 eV, and without phonons nothing is absorbed between the two.", "The transition across r²SCAN+U's least direct gap, at a point near k = (0.4, 0, −0.43), is weak: its Kane energy 2|p|²/m is 0.08 eV, as a mean over polarisations. The first transition at that point whose mean Kane energy is 1 eV or more lies 1.62 eV higher.", "Some polarisation reaches 1 per μm at 2.61 eV, and at 3.26 eV all of them do, a spread of 0.65 eV. The first polarisation lies at 24° from a and the last along b, 90° apart.", "Up to 10 eV, the mean ε₂, smoothed, has a peak of 11 at 4.7 eV.", "The mean index rises by 0.2031 from 656 to 486 nm, for an Abbe number of 9.1, which doesn't count, since the crystal absorbs at or near those wavelengths.", "Sunlight (AM1.5G) offers 8.3 mA/cm² above the band gap of 2.34 eV, of which a film 500 nm thick on a mirror, with no reflection at its front, absorbs 3.9 by direct transitions. With only the radiative loss of a perfect absorber with that gap, a film's efficiency would be 7.2%."]}, "run_times": {"this_property": ["HSE06 single point with band energies (9 atoms, 100 k-points, bands at 6 k-points, spin-polarised): 23 s on 16 vCPUs (AMD EPYC).", "r²SCAN+U single point with independent-particle optics, 2 runs (9 atoms, 450 k-points, spin-polarised): 23 s (1 k-point for the optics, 27 empty bands) and 2.8 min (38 empty bands) on 16 vCPUs (AMD EPYC).", "Together these used 57 vCPU-minutes."]}}